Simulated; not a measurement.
{"series": "A molecule breaks one of a surface atom's bonds (the proton's relay: none; the surface: Si(100)-(2×1), with one H on each dimer atom; the site: 1; the bond: to *Si (a back bond); the atom's end groups: Cl; the atom's bonds to the solid: 3)", "what_changes": "the etchant", "about": "These values are gathered from the members' own records, and the series may have further members that aren't given here. A pair of members is compared in the methods that have both. The methods disagree on it if two put it in opposite orders, each by more than any stated margin, and it's otherwise too close to tell if one is within that margin. Signs are counted likewise. A percentage is null where the mean size is within the margin. Agreement between methods doesn't show that they're right.", "quantities": [{"quantity": "the reaction energy, in eV", "methods_and_checks": ["Plane-wave PAW DFT on slabs in the DFT code, with no zero-point terms. A learned potential proposed the structures, r²SCAN+rVV10 converged them, and any other method is a single point on those. Where 17 saddles from the same search were set against experiments, mostly for small molecules on silicon and metals, r²SCAN+rVV10's energy from the gas was off by 0.38 eV on average (70% of their mean size), and too low in 16. Against seven measured activation energies of eliminations from silanes, halodisilanes and germanes in the gas, r²SCAN+rVV10 with zero-point terms was off by 0.18 eV on average (8%), and missed our mark on the changes between like reactions (0.28 eV off, or about 100% of their mean size). On those molecules ωB97M-V (7%) and CCSD(T) (5%) met our marks. The highest step of one atom's removal didn't predict the measured activation energies of eight whole etches of Si and SiO₂, and missed our mark. Three of those, all by halogens or their atoms, had a stage for which no path to a stable product was found, and the other five were off by 0.8 eV on average (about 80%). RPBE has no dispersion term, so can put a state that dispersion binds, as it does a large adsorbed molecule, far too high. The methods' agreement is therefore also counted without it."], "members": [{"member": "Cl₂", "note": "Its own record lists a doubt. A search for the etchant's first reaction there has a record of its own.", "r²SCAN+rVV10": -1.91, "HSE06-D3(BJ)": -1.83, "rev-vdW-DF2": -1.78, "RPBE": -0.83, "ωB97M-V": -2.03}, {"member": "HCl", "note": "Its own record lists a doubt.", "r²SCAN+rVV10": -0.14, "HSE06-D3(BJ)": -0.08, "rev-vdW-DF2": -0.11, "RPBE": 0.42, "ωB97M-V": -0.21}], "agreement": {"margin": 0.03, "all methods but RPBE": {"on_each_member's_sign": {"agree": 2, "disagree": 0}, "on_each_pair's_order": {"agree": 1, "disagree": 0}}, "all methods": {"on_each_member's_sign": {"agree": 1, "disagree": 1}, "on_each_pair's_order": {"agree": 1, "disagree": 0}}, "HSE06-D3(BJ) against r²SCAN+rVV10": {"on_each_member's_sign": {"agree": 2, "disagree": 0}, "on_each_pair's_order": {"agree": 1, "disagree": 0}, "mean_difference": 0.07, "mean_absolute_difference_as_percent_of_the_mean_size": 6.8, "mean_absolute_difference_in_changes_between_members_as_percent_of_their_mean_size": 1.1}, "rev-vdW-DF2 against r²SCAN+rVV10": {"on_each_member's_sign": {"agree": 2, "disagree": 0}, "on_each_pair's_order": {"agree": 1, "disagree": 0}, "mean_difference": 0.08, "mean_absolute_difference_as_percent_of_the_mean_size": 7.8, "mean_absolute_difference_in_changes_between_members_as_percent_of_their_mean_size": 5.6}, "ωB97M-V against r²SCAN+rVV10": {"on_each_member's_sign": {"agree": 2, "disagree": 0}, "on_each_pair's_order": {"agree": 1, "disagree": 0}, "mean_difference": -0.095, "mean_absolute_difference_as_percent_of_the_mean_size": 9.3, "mean_absolute_difference_in_changes_between_members_as_percent_of_their_mean_size": 2.8}, "RPBE against r²SCAN+rVV10": {"on_each_member's_sign": {"agree": 1, "disagree": 1}, "on_each_pair's_order": {"agree": 1, "disagree": 0}, "mean_difference": 0.82, "mean_absolute_difference_as_percent_of_the_mean_size": 80.0, "mean_absolute_difference_in_changes_between_members_as_percent_of_their_mean_size": 29.4}}}]}